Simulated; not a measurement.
{"formula": "C12H9O3PSe", "space_group": "R3c", "property": "effective masses", "method": {"name": "r²SCAN+rVV10 without spin–orbit coupling or phonons, as the bare bands' conductivity masses, averaged over each edge's carriers at 300 K", "program": "The DFT code and BoltzTraP2 26.3.1"}, "notes": ["A carrier's mass is the harmonic mean over directions.", "The distance to the next band is the least at one k-point, among the states within 0.1 eV of the edge.", "Coordinates of k are in the reciprocal axes of the conventional cell.", "The remaining notes are on the crystal's structure and ground state.", "In a crystal of molecules, the gap in r²SCAN+rVV10 was typically 35 to 45% narrower than by G₀W₀ in our tests."], "values": {"electron_mass_mₑ": 5.6, "electron_masses_by_direction_mₑ": {"in the ab plane": 7.3, "along c": 3.8}, "electron_density_of_states_mass_mₑ": 6.6, "effective_density_of_conduction_states_at_300_K_per_cm3": 4.3e+20, "conduction_bottom_at": "Γ", "distance_to_the_next_conduction_band_eV": 0.01, "hole_mass_mₑ": 6.3, "hole_masses_by_direction_mₑ": {"in the ab plane": 26, "along c": 2.5}, "hole_density_of_states_mass_mₑ": 16, "effective_density_of_valence_states_at_300_K_per_cm3": 1.6e+21, "valence_top_at": "near k = (0.73, 0, 0.13)", "distance_to_the_next_valence_band_eV": 0.0}, "structure": {"cell": {"a": 12.389, "c": 13.011}, "sites": [["C", "18b", -0.002, 0.1303, 0], ["C", "18b", 0.0217, 0.3951, 0.5966], ["C", "18b", 0.0647, 0.3357, 0.6578], ["C", "18b", 0.0796, 0.222, 0.9357], ["H", "18b", 0.0302, 0.2393, 0.6778], ["H", "18b", 0.0663, 0.2248, 0.398], ["H", "18b", 0.0832, 0.3973, 0.8866], ["P", "6a", 0, 0, 0.055], ["O", "18b", 0.1748, 0.4188, 0.7016], ["Se", "6a", 0, 0, 0.2177]], "relaxed_in": "r²SCAN+rVV10", "starting_structure": "a measured one from the Crystallography Open Database"}, "ground_state": {"method": "r²SCAN+rVV10", "program": "dft", "energy_above_hull_meV_per_atom": 379, "magnetic_order": "none"}, "notes_on_the_results": {"notes": ["The remaining notes are on the crystal's structure and ground state.", "Its volume ends 8% smaller than in the measured structure from which it began. The calculation leaves out thermal and zero-point expansion."], "on_the_method": {"known_error": "We have no test on crystals of molecules or on bands as narrow as its electrons' and holes', whose masses depend strongly on the functional, and whose real carriers often hop as small polarons."}}, "run_times": {"this_property": ["r²SCAN+rVV10 single point with band energies, 6 runs (52 atoms, 3×3×3 k-mesh): from 8 s (bands at 1 k-point) to 1.7 min (bands at 320 k-points) on 16 vCPUs (AMD EPYC), summing to 5.3 min.", "BoltzTraP2, band interpolation and Boltzmann transport (52 atoms, 11 bands, 200 irreducible k-points): 4 s on 4 vCPUs (AMD EPYC).", "Together these used 85 vCPU-minutes."]}}